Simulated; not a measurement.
{"formula": "CuHg(SeO3)2", "space_group": "P2_1/c", "property": "Bader charges", "method": {"name": "r²SCAN+U (U = 3 eV on Cu), with Bader's analysis of the density", "program": "our DFT code", "known_error": "In our tests on over 100 crystals, our DFT code's and VASP's mean charges of an element differed by 0.01 e in the median, and by about 0.3 e at most, in perchlorates, where our DFT code's match a calculation with all the electrons."}, "notes": ["Sites are numbered by element in the order of the structure's list, and are given only where an element's atoms differ by 0.05 e or more.", "A Bader charge is not an oxidation state: in a salt it's usually smaller, and in an alloy it also counts how the atoms share the space.", "Our own script averages the atoms' charges, and gives any maximum of the density on a bond between two like atoms of a non-metal or metalloid to those atoms.", "The values leave out spin–orbit coupling.", "The remaining notes are on the crystal's structure and ground state.", "In our tests on ten oxides and oxychlorides of divalent Cu, the gap in r²SCAN with a U missed measured ones by 0.4 eV on average, and was from 1.0 too narrow to 0.4 too wide.", "r²SCAN+U can choose the wrong magnetic order, or give one to a crystal that really has none."], "values": {"mean_charges_e": {"Cu": 1.27, "Hg": 1.18, "Se": 2.06, "O": -1.1}, "charges_of_unlike_sites_e": {"O1": -1.14, "O2": -1.07, "O3": -1.11, "O4": -1.1, "O5": -1.1, "O6": -1.06}, "mean_basin_volumes_Å3": {"Cu": 10.9, "Hg": 19.2, "Se": 16.0, "O": 14.3}}, "structure": {"cell": {"a": 7.588, "b": 10.456, "c": 7.494, "beta": 94.76}, "sites": [["Cu", "4e", 0.1825, 0.0825, 0.4784], ["Hg", "4e", 0.24, 0.0574, 0.0105], ["Se", "4e", 0.0674, 0.7187, 0.7458], ["Se", "4e", 0.4498, 0.6053, 0.1883], ["O", "4e", 0.0386, 0.6201, 0.9218], ["O", "4e", 0.0463, 0.6134, 0.5692], ["O", "4e", 0.1352, 0.2093, 0.284], ["O", "4e", 0.2906, 0.0107, 0.7042], ["O", "4e", 0.3672, 0.0131, 0.3415], ["O", "4e", 0.493, 0.6369, 0.4105]], "relaxed_in": "r²SCAN+U (U = 3 eV on Cu)", "starting_structure": "a measured one from the Crystallography Open Database"}, "ground_state": {"method": "r²SCAN+U", "program": "our DFT code", "energy_above_hull_meV_per_atom": 0, "magnetic_order": "antiferromagnetic"}, "run_times": {"this_property": ["Our DFT code, r²SCAN+U single point with Bader charges (80 atoms, 36 k-points, spin-polarised): 3.7 min on 16 vCPUs (AMD EPYC)."]}}